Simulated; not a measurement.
{"formula": "Ti2Rh3Zn", "space_group": "P-3m1", "property": "orbital make-up of the electronic states", "method": {"name": "r²SCAN, with Löwdin's projections of the states", "program": "our DFT code", "known_error": "In our tests on 61 crystals, our DFT code and VASP agreed within 0.05 eV on a centre and 1 point on a share nine times in ten, but another choice of orbitals often changes a share by 10 to 60% of itself, and typically moves a centre by 0.1 eV, or by 0.3 for an early metal's d and 0.7 for a metal's p."}, "notes": ["Our DFT code projects the states on free atoms' orbitals, made orthogonal by Löwdin's method, and our own script averages over energy, so counts and shares are approximate.", "A shell's centre is the mean energy of the middle 80% of its filled states, over all its element's atoms, and its marks are the means around their 10% and 90% points. Its count includes its share of the bonds, so a formally empty shell has one too.", "In our tests against measurement (in arXiv:1505.05245 and arXiv:2007.11150), r²SCAN put the d states of Zn and Cd 1.6 to 3.2 eV too high.", "Energies are from the Fermi level, and states are counted down to −12 eV, or −17 for Ti 3d and Zn 3d. A shell may have gaps between its marks, so its centre is a mean and needn't be a level. Weight in a distant band can pull a mark far out, and the centre too.", "Densities of states are of both spins, and are converged to about 5%, except beside narrow peaks and in dips. Those at the Fermi level are averaged over about 0.1 eV, so beside a steep edge they take in its tail.", "The rest of the states lies in shells that aren't named, such as most elements' outer s, or in no orbital, as between the atoms. Most metals' empty p shells aren't projected on, so their neighbours' counts and shares take in part of that weight."], "structure": {"cell": {"a": 4.31, "c": 10.579}, "sites": [["Ti", "1a", 0, 0, 0], ["Ti", "1b", 0, 0, 0.5], ["Ti", "2d", "1/3", "2/3", 0.1795], ["Rh", "2c", 0, 0, 0.2459], ["Rh", "2d", "1/3", "2/3", 0.4191], ["Rh", "2d", "1/3", "2/3", 0.923], ["Zn", "2d", "1/3", "2/3", 0.6674]], "relaxed_in": "r²SCAN", "starting_structure": "a calculated one from the Alexandria database"}, "values": {"filled_shells": {"Ti 3d": {"electrons_per_atom": 2.8, "centre_eV": -3.13, "lower_mark_eV": -5.3, "upper_mark_eV": -0.8}, "Rh 4d": {"electrons_per_atom": 8.4, "centre_eV": -3.49, "lower_mark_eV": -5.2, "upper_mark_eV": -1.9}, "Zn 3d": {"electrons_per_atom": 10.0, "centre_eV": -7.56, "lower_mark_eV": -7.7, "upper_mark_eV": -6.9}}, "states_at_the_fermi_level_per_eV_per_atom": 0.84, "mean_states_per_eV_per_atom_in_ranges_from_the_fermi_level": {"−1.5 to 0 eV": 0.34, "−0.3 to 0 eV": 0.44, "0 to 0.3 eV": 1.17, "0 to 1.5 eV": 1.32}, "shares_at_the_fermi_level_percent": {"Ti 3d": 49, "Rh 4d": 39, "the rest": 11}, "states_at_the_fermi_level_per_eV_per_atom_of_its_element": {"Ti 3d": 1.23, "Rh 4d": 0.66, "Zn 3d": 0.008}}, "ground_state": {"method": "r²SCAN", "program": "our DFT code", "energy_above_hull_meV_per_atom": 16, "magnetic_order": "none"}, "notes_on_the_results": {"notes": ["Within 1.5 eV of the Fermi level the density of states, per eV and atom and averaged over about 0.1 eV, is highest (1.51) at +0.70 eV. Within 1.5 eV of the Fermi level it is lowest (0.13) at −0.60 eV."]}, "run_times": {"this_property": ["Our DFT code, r²SCAN single point with density of states (12 atoms, 400 k-points, 2,268-point k-mesh for the density of states): 21 s on 16 vCPUs (AMD EPYC)."]}}